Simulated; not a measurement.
{"formula": "Cs2CdGe3S8", "space_group": "P2_12_12_1", "property": "relaxed structure and ground state", "method": {"name": "PBEsol", "program": "VASP 6.6.1", "in_general": "The crystal is relaxed with density functional theory in VASP, a plane-wave PAW code, using PBEsol, a GGA functional, with spin. DFT starts from a learned potential's guess (PET-MAD or PET-OMat) where that lies near the starting structure, and from the starting structure too where the guess goes far. A few collinear magnetic orders are tried wherever a moment survives, and the relaxation keeps the starting symmetry unless such an order lowers it. All this is at 0 K, for perfectly ordered crystals, without zero-point energy, spin–orbit coupling, a Hubbard U or long-range dispersion forces. VASP gives the energies, forces and stresses, and our own optimiser moves the atoms and the cell, with the stress corrected for the finite cutoff."}, "structure": {"cell": {"a": 7.411, "b": 12.733, "c": 17}, "sites": [["Cs", "4a", 0.2277, 0.203, 0.3502], ["Cs", "4a", 0.2461, 0.1311, 0.9452], ["Cd", "4a", 0.0248, 0.9975, 0.6519], ["Ge", "4a", 0.0242, 0.5304, 0.3459], ["Ge", "4a", 0.2311, 0.5526, 0.6788], ["Ge", "4a", 0.2403, 0.5499, 0.0188], ["S", "4a", 0.0044, 0.122, 0.7667], ["S", "4a", 0.005, 0.42, 0.24], ["S", "4a", 0.0101, 0.1106, 0.5294], ["S", "4a", 0.0074, 0.4169, 0.4503], ["S", "4a", 0.2166, 0.1295, 0.1518], ["S", "4a", 0.2103, 0.383, 0.6398], ["S", "4a", 0.2327, 0.3792, 0.0563], ["S", "4a", 0.2365, 0.3716, 0.8438]], "relaxed_in": "PBEsol", "starting_structure": "a measured one from the Crystallography Open Database", "before_relaxation": {"space_group": "P2_12_12_1", "cell": {"a": 7.419, "b": 12.51, "c": 17.084}, "sites": [["Cs", "4a", 0.231, 0.1928, 0.3487], ["Cs", "4a", 0.2479, 0.1322, 0.9452], ["Cd", "4a", 0.0298, 0.9992, 0.6518], ["Ge", "4a", 0.029, 0.5297, 0.3461], ["Ge", "4a", 0.2315, 0.5481, 0.6774], ["Ge", "4a", 0.239, 0.5552, 0.0172], ["S", "4a", 0.0041, 0.1182, 0.7701], ["S", "4a", 0.009, 0.4218, 0.2393], ["S", "4a", 0.0097, 0.1158, 0.5307], ["S", "4a", 0.0124, 0.4124, 0.448], ["S", "4a", 0.2104, 0.1294, 0.15], ["S", "4a", 0.2138, 0.3768, 0.6371], ["S", "4a", 0.2323, 0.3833, 0.056], ["S", "4a", 0.2336, 0.3716, 0.8437]]}}, "values": {"volume_Å3_per_atom": 28.65, "density_g_per_cm3": 3.53, "formation_energy_eV_per_atom": -0.714, "band_gap_eV": 2.3, "least_direct_gap_eV": 2.3, "magnetic_order": "none"}, "measured": ["Measured at an unlisted temperature: a = 7.419 Å, b = 12.510 Å and c = 17.084 Å (Morris et al., Chemistry of Materials, 2013; COD 4001809). The relaxed volume is 1.2% larger. In the measured cell, the relaxed fractional coordinates put every atom within 0.14 Å of its measured place."], "notes_on_the_results": {"notes": ["Relaxed Cs₂CdGe₃S₈: space group P2_12_12_1, 56 atoms in the primitive cell, 28.65 Å³ per atom, 3.53 g/cm³", "Neighbours: Cs1 has 10 S at 3.50 to 4.28 Å and 2 Ge at 4.26 and 4.27 Å [1 more S at 4.80 Å]. Cs2 has 9 S at 3.51 to 3.85 Å. Cd has 4 S (2 at 2.51, 1 at 2.52 and 1 at 2.53 Å) [CdS₄ tetrahedron, angles 100 to 117°]. Ge1, Ge2 and Ge3 have 4 S at 2.16 to 2.29 Å [GeS₄ tetrahedron, angles 96 to 117°]. S1 and S5 have 1 Ge at 2.16 to 2.19 Å, 1 Cd at 2.51 to 2.52 Å (Ge–S–Cd 97 to 105°) and 2 Cs at 3.50 to 3.62 Å. S2 and S4 have 2 Ge at 2.24 to 2.29 Å (102 to 104° apart) and 3 Cs (2 at 3.60 to 3.76 and 1 at 4.26 to 4.28 Å). S3 has 1 Ge at 2.17 Å, 1 Cd at 2.53 Å (Ge–S–Cd 98°) and 3 Cs (1 at 3.64, 1 at 3.77 and 1 at 3.85 Å). S6 has 2 Ge at 2.26 and 2.27 Å (84° apart) and 2 Cs at 3.74 and 3.99 Å. S7 has 2 Ge at 2.27 Å (84° apart) and 3 Cs (1 at 3.61, 1 at 3.68 and 1 at 3.81 Å). S8 has 1 Ge at 2.17 Å, 1 Cd at 2.51 Å (Ge–S–Cd 105°) and 1 Cs at 3.51 Å. The shortest Ge–Ge distance is 3.03 Å and Cd–Ge 3.52 Å.", "Formation energy: −0.714 eV per atom, from bcc Cs (space group Im-3m), hcp Cd (space group P6_3/mmc), Ge (space group Fd-3m) and orthorhombic S₈ (space group Fddd).", "Magnetism: no moments survive from a start with parallel spins.", "Band gap (PBEsol): 2.30 eV, direct, at a point near k = (0, 0.17, 0). Here k is in the reciprocal axes of the conventional cell."]}, "run_times": {"this_calculation": ["The learned potential PET-MAD, first guess at the structure, which DFT may not use (56 atoms): 31 s on 4 vCPUs (Intel Xeon).", "VASP, PBEsol single point, 2 runs (56 atoms): 9.9 min (4 k-points, spin-polarised, light settings) and 16 min (16 k-points) on 32 vCPUs (Intel Xeon).", "The learned potential PET-OMat, finite-difference Hessian to precondition DFT's relaxation (56 atoms): 20 s on 4 vCPUs (AMD EPYC).", "VASP, PBEsol relaxation (56 atoms, 4 k-points, 5 steps): 29 min on 32 vCPUs (Intel Xeon).", "VASP, PBEsol single point with band energies (56 atoms, 8 k-points, bands at 54 k-points): 74 min on 32 vCPUs (Intel Xeon).", "Together these used 68 vCPU-hours."]}}